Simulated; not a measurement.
{"formula": "Nb2PdTe6", "space_group": "C2/m", "property": "band gap", "method": {"name": "HSE06, without phonons or spin–orbit coupling, but for the values that name the coupling", "program": "dft", "known_error": "In our tests HSE06 closed several narrow gaps, of up to 0.3 eV, and an optical one of 0.75 eV. A zero can also be false where the real crystal has a lower symmetry."}, "notes": ["The calculation keeps the crystal's symmetry, so it could miss a gap that needs orbitals or charges to order, or atoms to pair."], "structure": {"cell": {"a": 13.754, "b": 3.573, "c": 11.262, "beta": 117.33}, "sites": [["Pd", "2a", 0, 0, 0], ["Nb", "4i", 0.3281, 0, 0.7161], ["Te", "4i", -0.0011, 0, 0.2337], ["Te", "4i", 0.2147, 0, 0.1217], ["Te", "4i", 0.3373, 0, 0.4595]], "relaxed_in": "r²SCAN+rVV10", "starting_structure": "a calculated one, made by putting other elements into a structure from the Materials Project or the Crystallography Open Database and relaxing it with the learned potential PET-OMat"}, "values": {"band_gap_eV": 0.0, "band_gap_with_spin_orbit_eV": 0.0}, "ground_state": {"method": "r²SCAN+rVV10", "program": "dft", "energy_above_hull_meV_per_atom": 9, "band_gap_eV": 0.0, "band_gap_with_spin_orbit_eV": 0.0, "magnetic_order": "none"}, "notes_on_the_results": {"notes": ["The valence and conduction bands overlap, by at least 0.51 eV.", "When HSE06 is made self-consistent with spin–orbit coupling, any gap is still under 0.05 eV."]}, "run_times": {"this_property": ["HSE06 single point with band energies (9 atoms, 81 k-points, bands at 8 k-points): 2.9 min on 16 vCPUs (AMD EPYC).", "HSE06 single point (9 atoms, 81 k-points): 2.6 min on 16 vCPUs (AMD EPYC).", "HSE06+SOC single point with band energies (9 atoms, 81 k-points, bands at 2 k-points): 3.8 min on 32 vCPUs (AMD EPYC).", "Together these used 3.5 vCPU-hours."]}}